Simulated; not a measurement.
{"formula": "CH10AlFN2O6P2", "space_group": "Cmcm", "property": "phonon spectrum", "method": {"name": "harmonic phonons by finite displacements in r²SCAN+rVV10", "program": "The DFT code for the forces and phonopy 4.13 for the interpolation, with our own scripts for the force constants and sums", "known_error": "In our tests of r²SCAN on insulators without moments, the highest optical frequency at Γ, without any longitudinal shift, was typically 1.3% from the measured one (91 crystals) and the entropy at 298 K 1.2% (62), with nine in ten within about 6 and 4%, but one soft polar mode was 30% too low."}, "notes": ["The force constants are from frozen waves at 6 distinct wavevectors, on a superlattice that is at least 13 Å across.", "The LO–TO splitting is from Born charges and ε∞ found by perturbation theory with r²SCAN.", "The optical frequencies at Γ are without the shift of the longitudinal modes.", "The sums over the modes are given whether or not the crystal survives to each temperature, and leave out anharmonicity and thermal expansion.", "An instability between the calculated wavevectors could be missed, as could a weak one to a uniform strain.", "The Debye temperature is that of a Debye spectrum with the same mean frequency, and can lie far from the usual one, which rests on the sound waves.", "The dispersion's lines are in the reciprocal axes of the conventional cell, and run from Γ up to the wave that doubles the primitive cell. A point with * is interpolated, which is least sure for the lowest branches, and can make a real mode imaginary. At ζ = 0 the longitudinal modes have their shift for that direction. Only the lowest and the highest modes are listed, and … stands for the rest.", "Wavevectors q are in the reciprocal axes of the conventional cell.", "The remaining notes are on the crystal's structure and ground state.", "The gap in r²SCAN+rVV10 is typically 20 to 30% too narrow, by our tests."], "caution": "Some of these results are doubtful; see the notes after them.", "structure": {"cell": {"a": 16.613, "b": 7.374, "c": 7}, "sites": [["N", "8g", 0.1782, 0.238, 0.25], ["H", "8f", 0, 0.5167, 0.6261], ["H", "8g", 0.1764, 0.3792, 0.25], ["H", "8g", 0.2373, 0.1919, 0.25], ["H", "16h", 0.1477, 0.1944, 0.1301], ["Al", "4a", 0, 0, 0], ["C", "4c", 0, 0.5726, 0.25], ["P", "8g", 0.0885, 0.7166, 0.25], ["O", "8g", 0.1652, 0.6086, 0.25], ["O", "16h", 0.0807, 0.1639, 0.5701], ["F", "4c", 0, 0.0935, 0.25]], "relaxed_in": "r²SCAN+rVV10", "starting_structure": "a measured one from the Crystallography Open Database"}, "values": {"has_imaginary_modes": null, "highest_frequency_cm-1": 3276, "optical_frequencies_at_gamma_cm-1": [93, 98, 118, 132, 135, 147, 156, 163, 172, 173, 177, 178, 178, 202, 205, 212, 220, 225, 227, 229, 239, 244, 246, 265, 268, 284, 284, 286, 294, 305, 312, 313, 330, 332, 341, 341, 344, 362, 367, 384, 406, 422, 433, 437, 439, 449, 455, 468, 470, 470, 472, 486, 488, 497, 498, 504, 506, 510, 522, 526, 541, 542, 548, 548, 556, 579, 603, 607, 615, 645, 650, 742, 769, 770, 774, 776, 788, 958, 968, 989, 1014, 1014, 1021, 1033, 1052, 1087, 1092, 1102, 1111, 1146, 1165, 1166, 1184, 1374, 1446, 1465, 1468, 1471, 1474, 1487, 1488, 1504, 1519, 1527, 1528, 1534, 1542, 1736, 1739, 1743, 1751, 1756, 1759, 1766, 1778, 3021, 3022, 3038, 3050, 3093, 3095, 3101, 3101, 3103, 3118, 3141, 3146, 3219, 3221, 3226, 3228, 3232, 3232, 3236, 3237], "highest_longitudinal_frequency_at_gamma_cm-1": 3276, "frequencies_at_zone_boundary_cm-1": {"q = (1, 0, 0)": [14, 18, 43, 91, 101, 113, 118, 129, 135, 143, 155, 167, 176, 182, 194, 195, 197, 211, 221, 222, 228, 229, 231, 250, 251, 255, 257, 261, 284, 287, 293, 296, 307, 311, 313, 330, 330, 330, 337, 344, 362, 369, 406, 410, 423, 432, 441, 442, 449, 451, 467, 468, 474, 477, 479, 479, 498, 501, 506, 508, 512, 521, 524, 536, 541, 544, 550, 558, 580, 607, 615, 635, 648, 649, 742, 770, 775, 776, 788, 795, 957, 968, 992, 1013, 1014, 1021, 1033, 1053, 1089, 1093, 1102, 1110, 1149, 1162, 1198, 1199, 1374, 1446, 1465, 1466, 1472, 1477, 1487, 1488, 1504, 1519, 1524, 1537, 1538, 1541, 1736, 1739, 1743, 1751, 1753, 1757, 1768, 1780, 3020, 3022, 3040, 3052, 3090, 3095, 3096, 3103, 3110, 3141, 3146, 3155, 3224, 3226, 3227, 3228, 3230, 3232, 3235, 3268], "q = (1/2, 1/2, 0)": [44, 45, 59, 82, 106, 111, 125, 130, 141, 142, 162, 164, 176, 176, 180, 190, 200, 214, 216, 221, 222, 228, 232, 248, 249, 251, 258, 272, 284, 291, 294, 296, 297, 304, 313, 322, 331, 335, 344, 360, 372, 374, 386, 400, 422, 433, 438, 442, 451, 451, 464, 469, 471, 476, 478, 485, 494, 501, 505, 507, 518, 532, 532, 534, 545, 549, 563, 569, 575, 603, 615, 615, 642, 648, 757, 764, 773, 773, 779, 784, 959, 976, 986, 988, 1033, 1041, 1044, 1065, 1067, 1091, 1102, 1107, 1161, 1169, 1173, 1200, 1374, 1446, 1468, 1469, 1470, 1474, 1487, 1488, 1511, 1511, 1528, 1529, 1538, 1538, 1740, 1740, 1744, 1744, 1760, 1762, 1768, 1770, 3030, 3030, 3053, 3058, 3094, 3096, 3098, 3103, 3116, 3117, 3141, 3146, 3223, 3225, 3226, 3228, 3229, 3232, 3235, 3242], "q = (0, 0, 1/2)": [65, 65, 75, 75, 105, 105, 156, 156, 176, 176, 179, 179, 190, 190, 194, 194, 197, 197, 215, 215, 221, 221, 238, 238, 255, 255, 266, 266, 275, 275, 292, 292, 298, 298, 325, 325, 327, 327, 359, 359, 399, 399, 410, 410, 415, 415, 439, 439, 448, 448, 466, 466, 478, 478, 480, 480, 492, 492, 506, 506, 518, 518, 523, 523, 538, 538, 552, 552, 600, 600, 605, 605, 645, 645, 754, 754, 773, 773, 781, 781, 966, 966, 998, 998, 1031, 1031, 1057, 1057, 1108, 1108, 1114, 1114, 1156, 1156, 1172, 1172, 1410, 1410, 1466, 1466, 1471, 1471, 1496, 1496, 1508, 1508, 1530, 1530, 1535, 1535, 1742, 1742, 1746, 1746, 1757, 1757, 1771, 1771, 3022, 3022, 3043, 3043, 3096, 3096, 3100, 3100, 3107, 3107, 3143, 3143, 3214, 3214, 3225, 3225, 3240, 3240, 3266, 3266], "q = (1/2, 1/2, 1/2)": [69, 69, 74, 74, 101, 101, 153, 153, 164, 164, 176, 176, 182, 182, 189, 189, 204, 204, 215, 215, 231, 231, 245, 245, 257, 257, 261, 261, 280, 280, 292, 292, 299, 299, 326, 326, 329, 329, 359, 359, 401, 401, 409, 409, 418, 418, 440, 440, 447, 447, 466, 466, 473, 473, 479, 479, 481, 481, 501, 501, 516, 516, 527, 527, 532, 532, 558, 558, 605, 605, 612, 612, 643, 643, 756, 756, 776, 776, 779, 779, 967, 967, 994, 994, 1020, 1020, 1060, 1060, 1094, 1094, 1103, 1103, 1170, 1170, 1180, 1180, 1409, 1409, 1467, 1467, 1468, 1468, 1501, 1501, 1501, 1501, 1531, 1531, 1535, 1535, 1743, 1743, 1745, 1745, 1763, 1763, 1766, 1766, 3038, 3038, 3039, 3039, 3098, 3098, 3100, 3100, 3107, 3107, 3143, 3143, 3219, 3219, 3220, 3220, 3241, 3241, 3259, 3259], "q = (1, 0, 1/2)": [71, 71, 84, 84, 86, 86, 157, 157, 163, 163, 182, 182, 182, 182, 208, 208, 210, 210, 214, 214, 216, 216, 239, 239, 253, 253, 260, 260, 280, 280, 292, 292, 296, 296, 323, 323, 325, 325, 362, 362, 406, 406, 411, 411, 415, 415, 443, 443, 445, 445, 466, 466, 475, 475, 476, 476, 486, 486, 509, 509, 510, 510, 522, 522, 528, 528, 560, 560, 602, 602, 614, 614, 645, 645, 759, 759, 774, 774, 781, 781, 965, 965, 998, 998, 1029, 1029, 1062, 1062, 1093, 1093, 1106, 1106, 1168, 1168, 1178, 1178, 1409, 1409, 1465, 1465, 1473, 1473, 1497, 1497, 1506, 1506, 1532, 1532, 1535, 1535, 1740, 1740, 1748, 1748, 1754, 1754, 1773, 1773, 3021, 3021, 3044, 3044, 3092, 3092, 3099, 3099, 3120, 3120, 3143, 3143, 3216, 3216, 3223, 3223, 3242, 3242, 3259, 3259]}, "dispersion_cm-1": {"(ζ, 0, 0)": {"ζ = 0": [0, 0, 0, 93, 98, 118, 132, 135, 147, 156, 163, 172, 173, 177, 178, 179, 202, "…", 3232, 3232, 3236, 3237, 3268], "ζ = 1/2*": [13, 22, 70, 71, 92, 116, 131, 132, 134, 146, 161, 165, 178, 180, 186, "…", 3231, 3232, 3233, 3235, 3268], "ζ = 1": [14, 18, 43, 91, 101, 113, 118, 129, 135, 143, 155, 167, 176, 182, 194, "…", 3228, 3230, 3232, 3235, 3268]}, "(0, ζ, 0)": {"ζ = 0": [0, 0, 0, 93, 98, 118, 132, 135, 147, 156, 163, 173, 177, 178, 179, 182, 205, "…", 3228, 3232, 3232, 3236, 3240], "ζ = 1/2*": [45, 45, 57, 84, 106, 106, 125, 132, 135, 145, 159, 165, 176, 179, 182, "…", 3227, 3228, 3232, 3235, 3243], "ζ = 1": [14, 18, 43, 91, 101, 113, 118, 129, 135, 143, 155, 167, 176, 182, 194, "…", 3228, 3230, 3232, 3235, 3268]}, "(0, 0, ζ)": {"ζ = 0": [0, 0, 0, 94, 98, 118, 132, 135, 147, 156, 163, 172, 173, 177, 179, 201, 202, "…", 3232, 3232, 3236, 3237, 3276], "ζ = 1/4*": [25, 40, 77, 93, 105, 119, 123, 158, 158, 160, 167, 170, 180, 181, 188, "…", 3229, 3235, 3236, 3252, 3274], "ζ = 1/2": [65, 65, 75, 75, 105, 105, 156, 156, 176, 176, 179, 179, 190, 190, 194, 194, 197, 197, 215, 215, 221, 221, 238, 238, 255, 255, 266, 266, 275, 275, "…", 3143, 3143, 3214, 3214, 3225, 3225, 3240, 3240, 3266, 3266]}}, "density_of_states": {"bin_width_cm-1": 200, "percent_of_modes": [12, 19, 19, 8, 3, 9, 1, 10, 6, 0, 0, 0, 0, 0, 0, 9, 6]}, "mean_frequency_cm-1": 1053, "mean_frequency_by_element_cm-1": {"N": 624, "H": 1710, "Al": 425, "C": 783, "P": 620, "O": 516, "F": 331}, "debye_temperature_of_the_mean_frequency_K": 2020, "widest_gap_cm-1": 1240, "branch_groups": [{"branches": 74, "range_cm-1": [0, 650], "kinetic_energy_percent": {"O": 37, "H": 22, "N": 13}}, {"branches": 6, "range_cm-1": [742, 796], "kinetic_energy_percent": {"C": 39, "H": 25, "P": 22, "O": 12}}, {"branches": 12, "range_cm-1": [957, 1115], "kinetic_energy_percent": {"O": 52, "H": 24, "P": 19}}, {"branches": 4, "range_cm-1": [1146, 1209], "kinetic_energy_percent": {"O": 47, "P": 40}}, {"branches": 2, "range_cm-1": [1374, 1446], "kinetic_energy_percent": {"H": 91}}, {"branches": 4, "range_cm-1": [1465, 1477], "kinetic_energy_percent": {"H": 89, "N": 11}}, {"branches": 8, "range_cm-1": [1487, 1542], "kinetic_energy_percent": {"H": 88, "N": 11}}, {"branches": 8, "range_cm-1": [1735, 1780], "kinetic_energy_percent": {"H": 100}}, {"branches": 4, "range_cm-1": [3020, 3072], "kinetic_energy_percent": {"H": 93}}, {"branches": 8, "range_cm-1": [3090, 3155], "kinetic_energy_percent": {"H": 93}}, {"branches": 8, "range_cm-1": [3214, 3276], "kinetic_energy_percent": {"H": 93}}], "zero_point_energy_meV_per_atom": 195.9, "vibrational_free_energy_meV_per_atom": {"50 K": 196, "100 K": 195, "200 K": 191, "298 K": 182, "600 K": 133, "1000 K": 30}, "vibrational_entropy_J_per_K_mol_atoms": {"50 K": 0.6, "100 K": 2.3, "200 K": 6.4, "298 K": 10.4, "600 K": 20.1, "1000 K": 29.4}, "isochoric_heat_capacity_J_per_K_mol_atoms": {"50 K": 1.2, "100 K": 3.8, "200 K": 8.4, "298 K": 11.3, "600 K": 16.5, "1000 K": 19.8}, "isochoric_specific_heat_at_298_K_J_per_g_K": 1.03, "mean_on_site_force_constant_N_per_m": {"N": 988, "H": 242, "Al": 332, "C": 695, "P": 984, "O": 362, "F": 140}, "rms_displacement_along_one_axis_at_298_K_Å": null, "rms_displacement_along_one_axis_at_0_K_Å": null, "rms_displacement_by_axis_at_298_K_Å": null}, "ground_state": {"method": "r²SCAN+rVV10", "program": "dft", "energy_above_hull_meV_per_atom": 0, "magnetic_order": "none"}, "notes_on_the_results": {"notes": ["The mode of 14 cm⁻¹ at the zone-boundary point q = (1, 0, 0) is within the calculation's noise of zero, and so might be imaginary.", "The zone's boundary is listed only where a wave doubles the cell. The softest mode there has 43% of its kinetic energy on O, 27% on P and 15% on N. H moves furthest.", "A mode at Γ or on the zone's boundary is too soft, beside the calculation's noise, to be sure of its frequency or that it's real, so the displacements are unsettled and may be far off, and the sums at 50 to 200 K are less sure than the rest."]}, "run_times": {"this_property": ["r²SCAN+rVV10 single point, 182 runs: from 13 s (46 atoms, 48 k-points) to 35 s (92 atoms, 24 k-points) on 16 vCPUs (AMD EPYC), summing to 71 min.", "r²SCAN DFPT permittivity and Born charges with their ground state (46 atoms, 24 k-points, further k-points of its own for the field's response): 17 s on 16 vCPUs (AMD EPYC).", "phonopy, phonon spectrum and thermal properties from given force constants (46 atoms): 14 s on 4 vCPUs (AMD EPYC).", "phonopy, phonon density of states from given force constants (46 atoms): 6 s on 4 vCPUs (AMD EPYC).", "phonopy, phonon dispersion from given force constants (46 atoms): 2 s on 4 vCPUs (AMD EPYC).", "Together these used 19 vCPU-hours."]}}